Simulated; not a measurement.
{"formula": "C4H7NO2S", "space_group": "P2_12_12_1", "property": "spin–orbit splittings at the band edges", "method": {"name": "r²SCAN with spin–orbit coupling", "program": "dft", "known_error": "In our tests on 11 semiconductors with no atom heavier than tellurium, r²SCAN's split-off energies were typically 5% under the measured ones (in Carrier and Wei, arXiv:cond-mat/0403409), while its gaps are usually too narrow, and its spin splittings have had only one test against measurement (Sakano et al., arXiv:1205.3005)."}, "notes": ["The bands, and so the gap, were made self-consistent with spin–orbit coupling, with no atom moved.", "Coordinates of k are in the reciprocal axes of the conventional cell.", "The remaining notes are on the crystal's structure and ground state.", "In a crystal of molecules, the gap in r²SCAN+rVV10 was typically 35 to 45% narrower than by G₀W₀ in our tests."], "values": {"r²SCAN_gap_without_the_coupling_eV": 4.79, "r²SCAN_gap_with_the_coupling_eV": 4.79, "valence_top_at": "zone-boundary point k = (0.5, 0.5, 0)", "conduction_bottom_at": "Γ", "valence_spin_splitting_meV": 0, "conduction_spin_splitting_meV": 0, "conduction_spin_splitting_coefficient_α_eV_Å": "under 0.05"}, "structure": {"cell": {"a": 5.618, "b": 9.655, "c": 9.793}, "sites": [["C", "4a", 0.0852, -0.0048, 0.3183], ["C", "4a", 0.0894, 0.5541, 0.416], ["C", "4a", 0.1319, 0.0102, 0.166], ["C", "4a", 0.1265, 0.8099, 0.7794], ["H", "4a", 0.0262, 0.3605, 0.6727], ["H", "4a", 0.0171, 0.9299, 0.6139], ["H", "4a", 0.0919, 0.4546, 0.1612], ["H", "4a", 0.0901, 0.7011, 0.7606], ["H", "4a", 0.1959, 0.9129, 0.1222], ["H", "4a", 0.2188, 0.9289, 0.3665], ["H", "4a", 0.2335, 0.8116, 0.5762], ["O", "4a", 0.0657, 0.6498, 0.5006], ["O", "4a", 0.2253, 0.5151, 0.8917], ["N", "4a", 0.1774, 0.8829, 0.6481], ["S", "4a", 0.1102, 0.171, 0.3827]], "relaxed_in": "r²SCAN+rVV10", "starting_structure": "a measured one from the Crystallography Open Database"}, "ground_state": {"method": "r²SCAN+rVV10", "program": "dft", "energy_above_hull_meV_per_atom": 159, "magnetic_order": "none"}, "notes_on_the_results": {"notes": ["Without the coupling, neither edge is a threefold level that lies clear of the other bands, so no split-off energy is given.", "Spins at the valence edge: the band's two branches lie within 1 meV of each other. At the zone-boundary point k = (0.5, 0.5, 0) the level is fourfold, or nearly, so no one linear coefficient describes it.", "Spins at the conduction edge: the band's two branches lie within 1 meV of each other. Near Γ they have no splitting that is linear in k, or one with a coefficient under 0.05 eV Å. The fit gives about 0.005, which is too small to be resolved here.", "The remaining notes are on the crystal's structure and ground state.", "Its volume ends 5% smaller than in the measured structure from which it began. The calculation leaves out thermal and zero-point expansion."]}, "run_times": {"this_property": ["r²SCAN single point (60 atoms, 16 k-points): 27 s on 4 vCPUs (Intel Xeon).", "r²SCAN single point (60 atoms, 72 k-points): 15 s on 16 vCPUs (AMD EPYC).", "r²SCAN single point with band energies, 2 runs (60 atoms, 16 k-points): 18 s (bands at 31 k-points) and 29 s (bands at 55 k-points) on 16 vCPUs.", "r²SCAN+SOC single point with band energies (60 atoms, 16 k-points, with a search for the band edges over many further k-points): 2.5 min on 16 vCPUs (AMD EPYC).", "Together these used 58 vCPU-minutes."]}}